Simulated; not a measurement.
{"formula": "Sc3MoC4", "space_group": "Immm", "property": "plasma frequency and Fermi velocity", "method": {"name": "r²SCAN", "program": "The DFT code and BoltzTraP2 26.3.1", "known_error": "In our tests on 28 metals, its plasma frequencies missed the measured ones by 13% in the median and were mostly too high, most of all in the magnets Fe and FeSn, at 1.7 and 2.6 times the measured."}, "notes": ["BoltzTraP2 interpolated the bands from 826 irreducible k-points. The sums over the Fermi surface are at 300 K, without spin–orbit coupling, averaged over magnetic domains. The plasma frequency is Drude's, unscreened. All electrons are taken to have one mean free path λ, which isn't calculated. Correlations that make electrons heavier are left out.", "These are the figures of the magnetic order that is given, and can change much with that order.", "The remaining notes are on the crystal's structure and ground state.", "r²SCAN can give a metal moments that are too large, or that the real one lacks, and can choose the wrong order."], "structure": {"cell": {"a": 3.397, "b": 4.547, "c": 12.366}, "sites": [["Sc", "2a", 0, 0, 0], ["Sc", "4j", 0.5, 0, 0.3083], ["Mo", "2c", 0.5, 0.5, 0], ["C", "8l", 0, 0.3407, 0.3724]], "relaxed_in": "r²SCAN", "starting_structure": "a calculated one from the Alexandria database"}, "values": {"plasma_frequency_eV": 3.2, "rms_fermi_velocity_1e5_m_per_s": 3.87, "resistivity_times_mean_free_path_1e-16_ohm_m2": 20.3, "lowest_plasma_frequency_eV": 1.89, "highest_plasma_frequency_eV": 4.42, "resistivity_times_mean_free_path_along_best_axis_1e-16_ohm_m2": 11.3, "resistivity_times_mean_free_path_along_worst_axis_1e-16_ohm_m2": 44.9}, "ground_state": {"method": "r²SCAN", "program": "dft", "energy_above_hull_meV_per_atom": 80, "magnetic_order": "antiferromagnetic"}, "notes_on_the_results": {"notes": ["The plasma frequency is 4.42 eV along b, 2.75 along a and 1.89 along c, with a root mean square of 3.20. On their own k-mesh, these sums have 0.31 states per eV and atom at the Fermi level.", "The resistivity times λ is 11.3 × 10⁻¹⁶ Ω m² along b, 26.7 along a and 44.9 along c, with a harmonic mean of 20.3."]}, "run_times": {"this_property": ["r²SCAN single point with band energies, 5 runs (16 atoms, 480 k-points, spin-polarised): from 29 s (bands at 314 k-points) to 91 s (bands at 826 k-points) on 16 vCPUs (AMD EPYC), summing to 4.1 min.", "BoltzTraP2, band interpolation and Boltzmann transport, 3 runs (16 atoms, 12 bands): from 4 s (111 irreducible k-points) to 6 s (826 irreducible k-points) on 4 vCPUs (Intel Xeon), summing to 14 s.", "Together these used 66 vCPU-minutes."]}}